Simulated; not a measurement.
{"film": "amorphous In–Ga oxide (In:Ga = 1:5)", "defect": "one added H", "method": "Plane-wave PAW DFT in VASP 6.6.1, with the potentials In_d, Ga_d_GW, Zn, O and H, at 450 eV, in a periodic amorphous cell of about 72 metal atoms, made self-consistent at the one k-point (¼, ¼, ¼). Each run begins with a rough one in PBEsol, which in a charged cell gives a BRMIX warning, as it starts from neutral atoms. Every run is a single point at a structure that r²SCAN relaxed in our DFT code, in a cell that a learned potential had quenched. A defect's structure is a minimum from a search about one site. It needn't be the lowest there, nor its charge the stable one. The cell has one defect for about 100 O, and a uniform background cancels any charge. Its O are matched to the perfect film's by the least movement, which also names any vacant site, and a distance from the defect is from the nearest of that site and its H. r²SCAN and LAK are meta-GGAs, and HSE06 is a screened hybrid. A shift is a core electron's binding energy, as XPS sees it, less its element's mean in the perfect cell. An initial-state shift has no hole, and is that of the depth of r²SCAN's 1s level, for the metals too. A shift with the hole comes from the cost in total energy of taking an electron from one atom's O 1s, In 3d, Ga 2p or Zn 2p shell and out of the cell, while the valence electrons relax, without spin, and the atoms and the other core electrons are held. That cost less the 1s level's depth is set against its mean over eight O, or two atoms of that metal, drawn at random from the perfect cell, and the difference is added to the initial-state shift. A defect's cell is aligned with the perfect one on the levels of the half of the atoms that lie furthest from the defect. The atoms described are any hydroxyl's O, the nearest metal to any H on metal and, where electrons are trapped, the nearby metal or pair of metals whose spheres gain most s electrons in r²SCAN. Beside an H, those must also match the metals that hold the electrons in our DFT code. If that leaves no O or no metal, the most changed one is added, which is that within 4 Å whose 1s level the defect moves most, up or down. In, Ga and Zn count as bonded to O within 2.65, 2.35 and 2.5 Å, and to H within 2.45, 2.2 and 2.25, and H to O within 1.3.", "film's_making": "The film is modelled by 8 cubic, periodic and stoichiometric cells of 180 atoms, with no surface and no hydrogen of their own. A learned potential cooled each from a melt, at 10 K/ps from 1,900 to 700 K, at no pressure. r²SCAN relaxed the cells to zero pressure, though a cube keeps a shear stress of about 1 GPa, and aged them: it put a vacancy (neutral, and +2) or a proton at each O, or a hydride beside each metal atom, relaxed, undid that and relaxed again, and kept any form that was over 0.04 eV lower with no O–O or metal–metal bond. A wider search can still find lower ones. A sputtered or ALD film isn't made so, and its structure may differ.", "known_errors": "An initial-state shift can have the wrong sign beside a defect: in our first 450 or so defects, r²SCAN's hole added 0.4 to 1.0 eV at a hydroxyl, and took 0.3 to 1.0 eV from a metal with trapped electrons, 0.2 ± 0.1 from a hydride's metal and 0.1 ± 0.2 from an O beside a vacancy. Beside a charged defect that was alone, with no free carriers, the shifts would be roughly 0.2 eV higher for each positive charge and lower for each negative one, which can be 100% of them, and that isn't added. The few drawn atoms leave the zero of the shifts with a hole unsure by about 0.04 eV, or 8% of a shift of 0.5 eV. In five defects' cells, a cutoff of 600 eV or four k-points moved r²SCAN's shifts by at most 0.01 eV, or 2% of their mean size. Between gases, such shifts were within about 5% of those of PySCF with all electrons, though each metal had only two or three gases. No larger cell was tried, and no second code has repeated a film.", "lab_check": "Against hydroxyls' measured O 1s shifts in eight crystalline hydroxides and oxyhydroxides, r²SCAN's were 14% (0.16 eV) off on average, mostly too small, which passes our bar of 25%. LAK's and HSE06's were 12% off. In amorphous InGaZnO₄, ZnGa₂O₄ and ZnAl₂O₄, seven separations of O 1s from a metal's line, less the same in that metal's own oxide, were 92% (0.23 eV) off in r²SCAN, which misses that bar, though the sources themselves scatter by 0.1 to 0.3 eV. The shifts of metal–metal bonds in GaSe and InSe had the right sign and were 33% too small, but are too few for a test. No shift at a vacancy or a hydride was checked.", "series": "XPS shifts: added H atoms in amorphous In–Ga oxide (In:Ga = 1:5)", "cell": {"name": "cell 1, site 114", "atoms_with_no_defect": "In12 Ga60 O108", "side_Å": 12.97, "film's_density_g/cm³": 5.5}, "charge": "−1", "hydrogen_is": "a hydroxyl", "atoms_within_4_Å_of_the_defect_or_described_below,_by_their_numbers_in_this_cell,_xyz_in_Å": "H 180: 0.00 0.00 0.00; O 86: -0.33 -0.36 -0.84; O 132: 0.71 0.45 1.64; O 168: 2.36 0.53 -0.97; Ga 36: -1.72 0.59 -1.89; Ga 33: 2.36 0.85 0.80; O 121: -1.35 2.29 0.78; In 10: 1.12 -0.31 -2.60; Ga 22: 1.11 -1.13 2.62; Ga 67: -0.39 1.87 2.41; O 131: -0.32 1.25 -2.90; O 173: -2.77 -0.76 1.37; In 2: -1.00 -2.73 -1.57; Ga 38: -2.96 1.19 1.09; O 147: -2.13 -1.16 -2.39; O 114: -3.15 1.06 -0.79; O 77: 1.24 -2.72 1.67; In 4: 1.57 -3.20 -0.46; O 97: 3.22 -0.52 1.72; O 148: -2.07 1.10 2.92; Ga 35: -2.10 -0.72 3.09; O 156: -0.48 -1.45 3.51; Ga 21: 0.29 2.96 -2.66", "about_this_form": ["Its H is bonded as at charge +1, and metals nearby trap the two further electrons. Except in Ga-rich films with no In, such forms nearly always lie over their site's form at +1 in HSE06, even with the Fermi level at the conduction edge."], "atoms": [{"line": "O 1s of atom 86", "is": "a hydroxyl's O", "neighbours_(and_how_many_O_each_metal_has)": "Ga at 1.98 Å (5 O), In at 2.29 Å (5 O), In at 2.57 Å (4 O); H at 0.976 Å", "from_the_defect_Å": 0.98, "in_the_perfect_film": "In at 2.06 Å (6 O), In at 2.08 Å (5 O), In at 2.09 Å (5 O)", "moved_from_there_Å": 1.78, "initial-state_shift_in_r²SCAN_eV": 0.02, "of_which_the_change_from_the_perfect_film_eV": -0.01, "shift_with_the_hole_eV": {"r²SCAN": 0.24, "LAK": 0.34, "HSE06": 0.24}}, {"line": "In 3d of atom 2", "is": "a metal with a share of the trapped electrons", "neighbours": "O at 2.10, 2.10, 2.37 and 2.57 Å; nearest metal In at 2.84 Å", "from_the_defect_Å": 3.3, "in_the_perfect_film": "O at 2.06, 2.11, 2.14, 2.14, 2.42 and 2.54 Å; nearest metal Ga at 2.92 Å", "moved_from_there_Å": 0.43, "s_electrons_gained_in_r²SCAN": 0.15, "initial-state_shift_in_r²SCAN_eV": 0.09, "of_which_the_change_from_the_perfect_film_eV": 0.09, "shift_with_the_hole_eV": {"r²SCAN": -0.57, "LAK": -0.56, "HSE06": -0.6}}, {"line": "In 3d of atom 4", "is": "a metal with a share of the trapped electrons", "neighbours": "O at 2.12, 2.17, 2.17 and 2.21 Å; nearest metal In at 2.84 Å", "from_the_defect_Å": 3.59, "in_the_perfect_film": "O at 2.09, 2.09, 2.12, 2.14 and 2.15 Å; nearest metal Ga at 2.95 Å", "moved_from_there_Å": 0.28, "s_electrons_gained_in_r²SCAN": 0.09, "initial-state_shift_in_r²SCAN_eV": -0.08, "of_which_the_change_from_the_perfect_film_eV": 0.17, "shift_with_the_hole_eV": {"r²SCAN": -0.63, "LAK": -0.67, "HSE06": -0.66}}], "other_atoms_within_4_Å": {"columns": "the atom (and its neighbours), its distance from the defect in Å, its initial-state shift in r²SCAN, and the change in that from the perfect film, in eV", "rows": ["O 132 (Ga3) 1.84 0.55 0.35", "O 168 (InGa2) 2.61 -0.05 0.20", "Ga 36 (5 O, was 4 O) 2.63 -0.17 -0.27", "Ga 33 (4 O) 2.63 0.27 0.26", "O 121 (Ga3) 2.77 -0.17 0.09", "In 10 (5 O) 2.85 0.68 0.32", "Ga 22 (4 O) 3.07 0.15 0.14", "Ga 67 (5 O) 3.08 -0.20 0.16", "O 131 (InGa2) 3.17 0.08 -0.49", "O 173 (Ga3) 3.19 0.23 0.04", "Ga 38 (5 O) 3.37 0.01 0.07", "O 147 (InGa2) 3.41 -0.52 -0.41", "O 114 (Ga3) 3.42 -0.20 0.00", "O 77 (InGa2) 3.42 0.07 -0.12", "O 97 (Ga3) 3.69 0.46 0.12", "O 148 (Ga3) 3.74 -0.15 0.12", "Ga 35 (4 O) 3.81 0.19 0.11", "O 156 (Ga3) 3.82 0.09 0.12", "Ga 21 (4 O) 3.99 0.00 -0.12"]}, "initial-state_shifts_in_r²SCAN_of_the_cell's_107_O_other_than_a_hydroxyl's": {"mean_change_from_the_perfect_film_of_the_11_within_4_Å_eV": 0.0, "greatest_eV": {"here": 0.82, "at_the_same_sites_in_the_perfect_film": 0.76}, "number_over_+0.8_eV": {"here": 1, "at_the_same_sites_in_the_perfect_film": 0}}, "rough_addition_to_the_shifts_beside_the_defect_if_it_were_alone,_with_no_background_or_free_carriers,_as_a_point_charge_in_the_film's_calculated_static_permittivity_eV": -0.22, "mean_seconds_for_one_hole_on_16_vCPUs,_with_the_last_two_starting_from_r²SCAN's_orbitals": {"the start in PBEsol": 275, "r²SCAN": 417, "LAK": 502, "HSE06": 2917}, "run_times": ["r²SCAN ground state, with core levels and field gradients, in VASP, 2 runs (180 to 181 atoms): 590 to 659 s each on 16 vCPUs (Intel Xeon).", "single points with a core hole in r²SCAN, then LAK, then HSE06, in VASP, 3 runs (181 atoms): 3,426 to 5,010 s each on 16 vCPUs (AMD EPYC, Intel Xeon).", "LAK ground state, with core levels and field gradients, in VASP (181 atoms): 868 s on 16 vCPUs (AMD EPYC).", "HSE06 ground state, with core levels and field gradients, in VASP (181 atoms): 3,236 s on 16 vCPUs (Intel Xeon)."]}